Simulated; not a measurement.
{"formula": "ZnS", "space_group": "P6_3mc", "property": "relaxed structure and ground state", "method": {"name": "optB86b-vdW", "program": "VASP 6.6.1", "in_general": "The crystal is relaxed with density functional theory in VASP, a plane-wave PAW code, using optB86b-vdW, a nonlocal van der Waals functional, with spin. DFT starts from a learned potential's guess (PET-MAD or PET-OMat) where that lies near the starting structure, and from the starting structure too where the guess goes far. A few collinear magnetic orders are tried wherever a moment survives, and the relaxation keeps the starting symmetry unless such an order lowers it. All this is at 0 K, for perfectly ordered crystals, without zero-point energy, spin–orbit coupling or a Hubbard U. VASP gives the energies, forces and stresses, and our own optimiser moves the atoms and the cell, with the stress corrected for the finite cutoff."}, "structure": {"cell": {"a": 3.814, "c": 6.264}, "sites": [["Zn", "2b", "1/3", "2/3", 0], ["S", "2b", "1/3", "2/3", 0.3738]], "relaxed_in": "optB86b-vdW", "starting_structure": "a measured one from the Crystallography Open Database", "before_relaxation": {"space_group": "P6_3mc", "cell": {"a": 3.823, "c": 6.261}, "sites": [["Zn", "2b", "1/3", "2/3", 0], ["S", "2b", "1/3", "2/3", 0.3748]]}}, "values": {"volume_Å3_per_atom": 19.73, "density_g_per_cm3": 4.1, "formation_energy_eV_per_atom": -0.846, "band_gap_eV": 2.11, "least_direct_gap_eV": 2.11, "magnetic_order": "none"}, "measured": ["Measured at an unlisted temperature: a = 3.823 Å and c = 6.261 Å (Kisi and Elcombe, Acta Crystallographica C, 1989; COD 1100044). The relaxed volume is 0.4% smaller. In the measured cell, the relaxed fractional coordinates put every atom within 0.01 Å of its measured place."], "notes_on_the_results": {"notes": ["Relaxed ZnS: space group P6_3mc, 4 atoms in the primitive cell, 19.73 Å³ per atom, 4.10 g/cm³", "Neighbours: Zn has 4 S at 2.34 Å [ZnS₄ tetrahedron]. S has 4 Zn at 2.34 Å. The shortest Zn–Zn distance is 3.81 Å.", "Formation energy: −0.846 eV per atom, from hcp Zn (space group P6_3/mmc) and orthorhombic S₈ (space group Fddd).", "Magnetism: no moments survive from a start with parallel spins.", "Band gap (optB86b-vdW): 2.11 eV, direct, at Γ."]}, "run_times": {"this_calculation": ["VASP, optB86b-vdW single point, 2 runs (4 atoms): 16 s (320 k-points) and 17 s (75 k-points, spin-polarised, light settings) on 16 vCPUs (AMD EPYC).", "The learned potential PET-OMat, finite-difference Hessian to precondition DFT's relaxation (4 atoms): 9 s on 4 vCPUs (AMD EPYC).", "VASP, optB86b-vdW relaxation (4 atoms, 75 k-points, 3 steps): 30 s on 16 vCPUs (AMD EPYC).", "VASP, optB86b-vdW single point with band energies (4 atoms, 144 k-points, bands at 91 k-points): 23 s on 16 vCPUs (AMD EPYC).", "Together these used 24 vCPU-minutes."]}}